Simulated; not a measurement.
{"material": "amorphous Si₇₁Ca₂₉ oxide", "family": "silicate glasses and oxynitrides", "design": {"base": "Si", "second": "Ca", "second_percent": 29, "third": null, "third_percent": 0, "fourth": null, "fourth_percent": 0, "nitrogen": 0}, "nominal_atomic_percent": {"Ca": 10.7, "O": 63.1, "Si": 26.2}, "method": "One cell of this glass, which learned potentials quenched from the melt and DFT then relaxed. One cell's values scatter about the glass's. Springs kept the hot anions from pairing. So fast a quench leaves more disorder than a real glass has, and the composition may really crystallise or unmix. VASP then calculated the cells in r²SCAN+rVV10 at one k-point, without spin. A cell counts as relaxed if no force is over 0.15 eV/Å. A learned potential proposes how the ions follow a strain or a field, and directions in which it slides are pinned. That can leave one cell's modulus a fifth too high. The moduli are Voigt's averages, an upper bound. Neighbours are counted within 1.32 times the cation's usual distance to its three nearest anions, and their means are over the cations. The mean bond length averages each kind of bond's median. The formation energy is from the elements' crystals and molecules, whose runs had their own cutoff and k-meshes, with no correction. The electrons' responses are plain r²SCAN's. The spectrum is of independent electrons on a finer mesh, with the empty bands raised by HSE06's shift. Tauc's line is fitted where α is 30,000 to 200,000 per cm, and no gap is given where it ends well below the cells' lowest transitions. The index is at 633 nm, from ε∞ in a finite field, with that spectrum's dispersion.", "check_against_measurements": {"summary": "Against measurements on dense films and bulk glasses of oxides and oxynitrides, this method's mean error, and its root-mean-square error in a change, were: density 1% low and 5% (45 cases); Young's modulus 18% low and 21% (29 cases); index 1% high and 3% (34 cases); dielectric constant κ 3% low and 37% (76 cases); Tauc gap 13% low and 23% (31 cases, and 1 with no value). Over amorphous materials of all sorts, they were 1% high and 2% for 50 bond lengths, and 1% high and 13% for 53 coordination numbers. No formation energy or thermal conductivity was compared.", "properties": {"density": {"bar": "met", "least_change_taken_as_resolved": "12%"}, "Young's modulus": {"bar": "missed, with an error in a change of 21% (23% among films), against a bar of 11% and 64% for predicting no change", "least_change_taken_as_resolved": "26%"}, "refractive index": {"bar": "missed, with an error in a change of 4.1% among films, against a bar of 3.5% and 19% for predicting no change", "least_change_taken_as_resolved": "7%"}, "dielectric constant κ": {"bar": "missed, with an error in a change of 37% (45% among films), against a bar of 15% and 90% for predicting no change", "least_change_taken_as_resolved": "57%"}, "Tauc gap": {"bar": "missed, with an error in a change of 23%, against a bar of 9% and 39% for predicting no change", "least_change_taken_as_resolved": "26%"}, "mean bond length": {"bar": "missed, with an error in a change of 2.7% among films, against a bar of 2% and 22% for predicting no change", "least_change_taken_as_resolved": "4%"}, "mean coordination number": {"bar": "missed, with an error in a change of 13% (15% among films), against a bar of 10% and 69% for predicting no change", "least_change_taken_as_resolved": "17%"}}}, "atoms_in_the_cell": {"Ca": 10, "O": 62, "Si": 26}, "density_g_per_cm3": 2.5, "youngs_modulus_gpa": 64.312, "mean_coordination": 4.611, "mean_bond_length_angstrom": 1.916, "formation_energy_ev_per_atom": -3.076, "static_dielectric_constant": 6.056, "refractive_index": 1.549, "tauc_gap_ev": 6.733, "bulk_modulus_gpa": 45.854, "shear_modulus_gpa": 25.395, "electronic_dielectric_constant": 2.367, "hse06_gap_between_levels_at_gamma_ev": 5.892, "failures": [], "structure_from_the_learned_potential": {"cubic_cell_side_angstrom": 11.266, "positions_angstrom": {"Ca": [[7.994, 0.5, 6.455], [2.768, 1.856, 5.308], [10.845, 0.744, 2.939], [4.387, 10.375, 6.541], [1.244, 8.351, 0.435], [7.504, 6.325, 1.595], [9.646, 8.163, 5.913], [10.458, 3.168, 6.575], [7.724, 1.318, 1.086], [5.86, 9.601, 1.389]], "O": [[7.993, 8.601, 1.054], [9.647, 1.513, 5.023], [8.725, 3.938, 4.755], [4.355, 7.229, 8.874], [8.829, 7.623, 8.639], [5.431, 7.142, 1.609], [10.569, 8.718, 1.66], [2.591, 10.87, 5.14], [6.487, 7.883, 7.348], [4.245, 7.321, 6.273], [7.012, 9.366, 9.407], [2.01, 1.358, 3.0], [2.88, 8.411, 4.427], [10.706, 5.43, 5.374], [6.258, 0.407, 8.337], [5.726, 5.426, 7.51], [7.107, 1.989, 4.4], [9.799, 5.499, 2.872], [4.233, 9.877, 8.688], [1.922, 6.225, 5.704], [11.08, 6.902, 10.033], [2.061, 8.669, 6.883], [2.572, 4.709, 9.066], [4.049, 1.29, 7.093], [1.32, 3.541, 5.594], [0.081, 4.68, 7.907], [8.374, 0.269, 9.816], [3.621, 10.456, 2.733], [0.432, 4.256, 10.445], [9.419, 10.991, 1.281], [5.965, 2.906, 7.958], [7.242, 4.142, 0.715], [9.323, 5.304, 11.089], [0.24, 7.368, 3.523], [1.127, 5.0, 3.435], [11.107, 8.734, 8.18], [8.934, 2.67, 10.522], [5.068, 4.496, 9.877], [10.839, 0.94, 9.885], [4.449, 1.681, 9.742], [3.463, 5.942, 0.044], [10.133, 9.571, 4.275], [2.093, 0.878, 10.572], [9.254, 1.865, 7.918], [8.432, 6.667, 4.798], [1.266, 2.41, 8.574], [6.069, 11.089, 5.283], [2.713, 7.658, 1.795], [6.547, 0.099, 2.62], [4.153, 8.526, 11.122], [3.102, 3.327, 11.21], [2.113, 8.662, 9.526], [1.318, 10.939, 8.307], [8.386, 9.639, 7.063], [7.574, 4.555, 9.278], [0.311, 6.075, 1.078], [9.149, 2.273, 2.595], [4.555, 1.461, 3.705], [6.208, 11.197, 11.117], [3.976, 1.167, 1.086], [1.123, 9.853, 3.03], [9.99, 9.185, 10.558]], "Si": [[1.033, 5.009, 5.087], [9.316, 5.419, 4.467], [3.828, 8.634, 9.535], [7.658, 8.683, 8.107], [2.552, 9.908, 3.87], [10.182, 8.101, 9.382], [9.32, 9.467, 0.823], [8.203, 4.127, 10.733], [9.366, 1.485, 9.45], [0.098, 5.977, 2.679], [6.853, 10.953, 9.712], [1.075, 0.967, 9.315], [2.725, 7.604, 5.806], [3.977, 7.208, 0.956], [8.66, 2.417, 4.097], [5.075, 1.576, 8.259], [1.082, 4.044, 8.921], [3.467, 0.861, 2.589], [1.376, 9.314, 8.206], [3.417, 1.757, 10.966], [3.551, 4.648, 10.371], [5.198, 6.937, 7.522], [6.07, 0.758, 3.985], [11.064, 8.897, 3.208], [10.903, 5.55, 10.938], [6.093, 4.346, 8.656]]}}, "structure_relaxed_by_dft": {"cubic_cell_side_angstrom": 11.213, "positions_angstrom": {"Ca": [[7.957, 0.506, 6.429], [2.709, 1.83, 5.306], [10.762, 0.736, 2.966], [4.36, 10.294, 6.512], [1.27, 8.363, 0.441], [7.454, 6.292, 1.631], [9.61, 8.152, 5.841], [10.335, 3.198, 6.568], [7.68, 1.292, 1.064], [5.823, 9.533, 1.425]], "O": [[7.932, 8.545, 1.054], [9.596, 1.543, 5.014], [8.623, 3.953, 4.723], [4.378, 7.215, 8.834], [8.799, 7.542, 8.562], [5.393, 7.099, 1.625], [10.503, 8.64, 1.63], [2.568, 10.791, 5.104], [6.468, 7.887, 7.265], [4.242, 7.256, 6.222], [7.009, 9.29, 9.379], [1.98, 1.339, 2.995], [2.866, 8.34, 4.381], [10.624, 5.412, 5.35], [6.245, 0.379, 8.293], [5.755, 5.409, 7.456], [7.051, 1.975, 4.428], [9.769, 5.454, 2.841], [4.233, 9.859, 8.671], [1.895, 6.185, 5.718], [11.061, 6.876, 9.983], [2.092, 8.636, 6.837], [2.567, 4.704, 8.98], [4.032, 1.265, 7.052], [1.261, 3.502, 5.597], [0.048, 4.692, 7.878], [8.306, 0.285, 9.843], [3.614, 10.396, 2.701], [0.451, 4.227, 10.4], [9.38, 10.927, 1.277], [5.972, 2.88, 7.903], [7.205, 4.126, 0.727], [9.299, 5.296, 11.06], [0.197, 7.349, 3.549], [1.142, 4.991, 3.443], [11.062, 8.696, 8.116], [8.935, 2.667, 10.504], [5.059, 4.486, 9.813], [10.8, 0.903, 9.832], [4.464, 1.687, 9.696], [3.428, 5.931, 0.02], [10.079, 9.597, 4.22], [2.108, 0.864, 10.504], [9.188, 1.847, 7.901], [8.374, 6.688, 4.709], [1.261, 2.41, 8.511], [6.045, 10.991, 5.271], [2.665, 7.587, 1.823], [6.523, 0.104, 2.617], [4.098, 8.496, 11.103], [3.081, 3.322, 11.134], [2.109, 8.622, 9.471], [1.328, 10.898, 8.233], [8.398, 9.618, 7.052], [7.575, 4.529, 9.239], [0.35, 6.062, 1.079], [9.068, 2.269, 2.581], [4.52, 1.437, 3.723], [6.125, 11.105, 11.079], [3.974, 1.196, 1.098], [1.124, 9.792, 2.96], [9.908, 9.136, 10.479]], "Si": [[1.006, 4.979, 5.09], [9.247, 5.416, 4.422], [3.819, 8.606, 9.506], [7.648, 8.638, 8.06], [2.539, 9.835, 3.824], [10.144, 8.047, 9.315], [9.26, 9.406, 0.802], [8.187, 4.116, 10.707], [9.324, 1.468, 9.435], [0.118, 5.96, 2.673], [6.804, 10.873, 9.685], [1.084, 0.967, 9.249], [2.722, 7.549, 5.769], [3.936, 7.162, 0.98], [8.589, 2.425, 4.085], [5.071, 1.556, 8.209], [1.072, 4.042, 8.864], [3.446, 0.858, 2.586], [1.381, 9.273, 8.147], [3.421, 1.756, 10.912], [3.537, 4.64, 10.295], [5.203, 6.913, 7.472], [6.034, 0.739, 3.989], [10.996, 8.869, 3.167], [10.882, 5.531, 10.898], [6.099, 4.323, 8.606]]}}, "run_times": ["melt and quench on the learned potential PET-MAD-S 1.6 (with VASP's single points, to correct its pressure), 6 runs (98 to 100 atoms): 3,131 to 7,551 s each on 4 vCPUs (AMD EPYC, Intel Xeon).", "r²SCAN+rVV10 relaxation in VASP, 6 runs (98 to 100 atoms): 306 to 1,075 s each on 16 vCPUs (AMD EPYC, Intel Xeon).", "r²SCAN response to a field in VASP, 4 runs (98 to 100 atoms): 1,116 to 2,593 s each on 16 vCPUs (AMD EPYC, Intel Xeon).", "r²SCAN response to a field in VASP (again, by damped steps, as the Born charges had missed their sum rule), 3 runs (98 to 100 atoms): 1,833 to 2,475 s each on 16 vCPUs (AMD EPYC).", "r²SCAN+rVV10 force constants in VASP, 4 runs (98 to 100 atoms): 472 to 927 s each on 16 vCPUs (AMD EPYC).", "r²SCAN+rVV10 elastic constants in VASP, with no result: 1,056 s on 16 vCPUs (AMD EPYC).", "HSE06 levels in VASP, 4 runs (98 to 100 atoms): 184 to 254 s each on 16 vCPUs (AMD EPYC, Intel Xeon).", "r²SCAN optical spectrum in VASP, 4 runs (98 to 100 atoms): 388 to 831 s each on 16 vCPUs (AMD EPYC, Intel Xeon).", "r²SCAN+rVV10 elastic constants in VASP, 5 runs (98 to 100 atoms): 746 to 1,060 s each on 16 vCPUs (AMD EPYC)."]}